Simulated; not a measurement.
{"formula": "ScHf5", "space_group": "Cm", "property": "electric field gradients and quadrupole couplings", "method": {"name": "r²SCAN", "program": "dft", "known_error": "In our tests on 74 crystals, 83 quadrupole couplings of various elements lay typically 10% from the measured ones, and within 25% four times in five, though small ones can be far off."}, "notes": ["The gradients are for atoms at rest. Vzz is the tensor's principal value of largest size. A coupling is the size of eQVzz/h, for the isotope's tabulated quadrupole moment Q (Stone, IAEA, INDC(NDS)-0833, 2021). A site's number counts its element's sites in the structure's order.", "Spin–orbit coupling is left out, which can move the gradients at and beside Hf. In our tests it moved some heavy elements' by next to nothing, and Bi's in Bi₂Se₃ by over half."], "caution": "Some of these results are doubtful; see the notes after them.", "structure": {"cell": {"a": 11.519, "b": 3.206, "c": 7.517, "beta": 103.11}, "sites": [["Sc", "2a", 0, 0, 0], ["Hf", "2a", 0.0556, 0, 0.6114], ["Hf", "2a", 0.3318, 0, 0.6676], ["Hf", "2a", 0.3905, 0, 0.282], ["Hf", "2a", 0.6696, 0, 0.3363], ["Hf", "2a", 0.7242, 0, 0.9476]], "relaxed_in": "r²SCAN", "starting_structure": "a calculated one from the Alexandria database"}, "values": {"sites": {"Sc": {"Vzz_1e21_V_per_m2": -1.64, "asymmetry": 0.9, "Vzz_axis": "at 52° to its shortest bond (to Hf)", "isotope": "45Sc", "quadrupole_coupling_size_MHz": 8.7, "highest_NQR_line_MHz": 1.7}, "Hf1": {"Vzz_1e21_V_per_m2": 11.5, "asymmetry": 0.26, "isotope": "177Hf", "quadrupole_coupling_size_MHz": 941, "highest_NQR_line_MHz": 200}, "Hf2": {"Vzz_1e21_V_per_m2": 7.96, "asymmetry": 0.56, "isotope": "177Hf", "quadrupole_coupling_size_MHz": 648, "highest_NQR_line_MHz": 134}, "Hf3": {"Vzz_1e21_V_per_m2": 15.5, "asymmetry": 0.28, "isotope": "177Hf", "quadrupole_coupling_size_MHz": 1260, "highest_NQR_line_MHz": 268}, "Hf4": {"Vzz_1e21_V_per_m2": 7.21, "asymmetry": 0.81, "isotope": "177Hf", "quadrupole_coupling_size_MHz": 587, "highest_NQR_line_MHz": 117}, "Hf5": {"Vzz_1e21_V_per_m2": 16.3, "asymmetry": 0.01, "isotope": "177Hf", "quadrupole_coupling_size_MHz": 1330, "highest_NQR_line_MHz": 285}}}, "ground_state": {"method": "r²SCAN", "program": "dft", "energy_above_hull_meV_per_atom": 6, "magnetic_order": "none"}, "notes_on_the_results": {"notes": ["At Hf1, Hf2, Hf3, Hf4 and Hf5, a coarser mesh of k-points may change the gradient by up to a quarter, or by 0.04 × 10²¹ V/m² where it is small.", "Where the asymmetry is near 1, Vzz's sign and axis say little.", "The remaining notes are on the crystal's structure and ground state.", "The crystal lies 6 meV per atom above another structure of this formula, one from the Materials Project in space group P-62m."]}, "run_times": {"this_property": ["r²SCAN single point with electric field gradients, 2 runs (6 atoms): 47 s (1,620 k-points) and 1.7 min (3,240 k-points) on 16 vCPUs (AMD EPYC)."]}}